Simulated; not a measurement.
{"formula": "HfTi2Pd4Sb4", "space_group": "I-42m", "property": "Raman spectrum", "method": {"name": "harmonic modes at Γ, from force constants, Born charges and Raman tensors by perturbation theory in r²SCAN, with Placzek's formula for a powder's areas at 532 nm and 300 K, off resonance", "program": "The DFT code, with our own scripts for the modes, their symmetries and their areas", "known_error": "In our tests on 40 insulators, half of 110 measured Raman lines were met within 1.4%, and nine in ten within 7%; the line of largest area was the one that is measured strongest in 8 of 10 crystals (whose spectra we took from memory), and no efficiency was set against a measured one."}, "notes": ["Strongest means of largest area. Widths aren't calculated, and a narrow line may stand taller.", "Only a few kinds of bond are examined in naming a mode's motion, so it may also stretch others.", "Polar modes are given at their transverse frequencies, with only the Raman area that is scattered within about 15 cm⁻¹ of those. Their longitudinal and oblique waves scatter at other frequencies, and are left out of the lines, the total and the shares.", "Stability away from Γ wasn't calculated.", "The values leave out spin–orbit coupling."], "caution": "Some of these results are doubtful; see the notes after them.", "values": {"lines_allowed_by_symmetry": 19, "strongest_line_cm-1": 168, "strongest_line_percent_of_area": 20, "strongest_line_efficiency_1e-9_per_cm_per_sr": 2800, "total_efficiency_1e-9_per_cm_per_sr": 14000, "lines": [{"frequency_cm-1": 90, "symmetry": "E", "area_percent_of_strongest": 27, "kinetic_energy_and_motion": "Sb 61%, Pd 38%"}, {"frequency_cm-1": 101, "symmetry": "E", "area_percent_of_strongest": 35, "kinetic_energy_and_motion": "Pd 45%, Sb 30%, Hf 24%"}, {"frequency_cm-1": 102, "symmetry": "A1", "area_percent_of_strongest": 30, "kinetic_energy_and_motion": "Sb 67%, Pd 33%"}, {"frequency_cm-1": 116, "symmetry": "E", "area_percent_of_strongest": 2, "kinetic_energy_and_motion": "Sb 63%, Pd 18%, Hf 18%"}, {"frequency_cm-1": 122, "symmetry": "B2", "area_percent_of_strongest": 3, "kinetic_energy_and_motion": "Hf 47%, Sb 42%"}, {"frequency_cm-1": 135, "symmetry": "B1", "area_percent_of_strongest": 13, "kinetic_energy_and_motion": "Pd 96%; stretches Pd–Sb"}, {"frequency_cm-1": 143, "symmetry": "E", "area_percent_of_strongest": 2, "kinetic_energy_and_motion": "Sb 42%, Hf 23%, Pd 20%"}, {"frequency_cm-1": 146, "symmetry": "B2", "area_percent_of_strongest": 34, "kinetic_energy_and_motion": "Sb 50%, Pd 26%, Hf 20%"}, {"frequency_cm-1": 163, "symmetry": "E", "area_percent_of_strongest": 26, "kinetic_energy_and_motion": "Sb 46%, Pd 28%, Ti 24%; stretches Pd–Sb"}, {"frequency_cm-1": 168, "symmetry": "A1", "area_percent_of_strongest": 100, "kinetic_energy_and_motion": "Pd 99%; stretches Pd–Sb"}, {"frequency_cm-1": 179, "symmetry": "B2", "area_percent_of_strongest": "<1", "kinetic_energy_and_motion": "Pd 55%, Sb 34%; stretches Pd–Sb"}, {"frequency_cm-1": 185, "symmetry": "E", "area_percent_of_strongest": 3, "kinetic_energy_and_motion": "Sb 56%, Pd 28%; stretches Pd–Sb"}, {"frequency_cm-1": 192, "symmetry": "B2", "area_percent_of_strongest": 3, "kinetic_energy_and_motion": "Pd 64%, Sb 20%, Hf 15%; stretches Pd–Sb"}, {"frequency_cm-1": 205, "symmetry": "A1", "area_percent_of_strongest": 5, "kinetic_energy_and_motion": "Pd 68%, Sb 32%; stretches Pd–Sb"}, {"frequency_cm-1": 212, "symmetry": "E", "area_percent_of_strongest": 41, "kinetic_energy_and_motion": "Pd 59%, Sb 26%; stretches Pd–Sb"}, {"frequency_cm-1": 226, "symmetry": "E", "area_percent_of_strongest": 86, "kinetic_energy_and_motion": "Ti 71%, Pd 16%"}, {"frequency_cm-1": 227, "symmetry": "B2", "area_percent_of_strongest": 71, "kinetic_energy_and_motion": "Ti 71%, Pd 15%"}, {"frequency_cm-1": 228, "symmetry": "B1", "area_percent_of_strongest": 11, "kinetic_energy_and_motion": "Ti 96%"}, {"frequency_cm-1": 243, "symmetry": "E", "area_percent_of_strongest": 6, "kinetic_energy_and_motion": "Ti 67%, Sb 22%"}], "optical_modes_by_where_symmetry_allows_them": {"Raman": "3A1 + 2B1", "Raman and infrared": "5B2 + 9E", "neither Raman nor infrared": "2A2"}, "mean_electronic_permittivity": 19.31}, "structure": {"cell": {"a": 6.233, "c": 12.271}, "sites": [["Hf", "2a", 0, 0, 0], ["Ti", "4d", 0, 0.5, 0.25], ["Pd", "8i", 0.2405, 0.2405, 0.1317], ["Sb", "4c", 0, 0.5, 0], ["Sb", "4e", 0, 0, 0.2608]], "relaxed_in": "r²SCAN", "starting_structure": "a calculated one from the Open Quantum Materials Database"}, "ground_state": {"method": "r²SCAN", "program": "dft", "energy_above_hull_meV_per_atom": 5, "magnetic_order": "none"}, "notes_on_the_results": {"notes": ["The line at 226 cm⁻¹ is 86% as strong as the strongest, so a small error could make them change places.", "In the vibration at 168 cm⁻¹, with the largest move of an atom taken as 0.1 Å, the first-order changes of length include −0.06 to +0.07 Å for Pd–Sb (2.64 to 2.73 Å long, and changing most at 2.65), +0.05 Å for Ti–Pd (2.64 Å long) and −0.06 Å for Hf–Pd (2.67 Å long).", "With a least direct gap of only 1.02 eV in r²SCAN, the Raman strengths are rough, and in our test a gap of 1.2 eV gave ZnO the wrong strongest line. They grow fast as a gap narrows, so any error in the gap shows in them, and a laser of 2.33 eV that is near the real gap, or above it, gives other strengths, by resonance.", "The remaining notes are on the crystal's structure and ground state.", "Without spin–orbit coupling, a narrow gap in r²SCAN of a compound of Sb, Te, Hg or Tl can be too wide as well as too narrow."]}, "run_times": {"this_property": ["r²SCAN DFPT Γ-point phonons, permittivity and Born charges with their ground state (11 atoms, 5×5×5 k-mesh, further k-points of its own for the field's response): 54 s on 16 vCPUs (AMD EPYC).", "r²SCAN DFPT Raman tensors and χ⁽²⁾ with their ground state (11 atoms, 4×4×4 k-mesh, further k-points of its own for the field's response): 10 min on 16 vCPUs (Intel Xeon).", "Together these used 2.9 vCPU-hours."]}}